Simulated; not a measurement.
{"formula": "Sr2Rh2Cu15", "space_group": "R-3m", "property": "orbital make-up of the electronic states", "method": {"name": "r²SCAN, with Löwdin's projections of the states", "program": "our DFT code", "known_error": "In our tests on 61 crystals, our DFT code and VASP agreed within 0.05 eV on a centre and 1 point on a share nine times in ten, but another choice of orbitals often changes a share by 10 to 60% of itself, and typically moves a centre by 0.1 eV, or by 0.3 for an early metal's d and 0.7 for a metal's p."}, "notes": ["Our DFT code projects the states on free atoms' orbitals, made orthogonal by Löwdin's method, and our own script averages over energy, so counts and shares are approximate.", "A shell's centre is the mean energy of the middle 80% of its filled states, over all its element's atoms, and its marks are the means around their 10% and 90% points. Its count includes its share of the bonds, so a formally empty shell has one too.", "Energies are from the Fermi level, and states are counted down to −12 eV. A shell may have gaps between its marks, so its centre is a mean and needn't be a level. Weight in a distant band can pull a mark far out, and the centre too.", "Densities of states are of both spins, and are converged to about 5%, except beside narrow peaks and in dips. Those at the Fermi level are averaged over about 0.1 eV, so beside a steep edge they take in its tail.", "The empty d shell of Sr is projected on for the shares, and not for the counts.", "The d shell of Sr is wide enough to take in part of the neighbours' states, so its weight at the Fermi level can be too high."], "caution": "Some of these results are doubtful; see the notes after them.", "values": {"filled_shells": {"Rh 4d": {"electrons_per_atom": 8.6, "centre_eV": -2.29, "lower_mark_eV": -4.8, "upper_mark_eV": -0.5}, "Cu 3d": {"electrons_per_atom": 9.8, "centre_eV": -2.98, "lower_mark_eV": -4.3, "upper_mark_eV": -1.8}}, "states_at_the_fermi_level_per_eV_per_atom": 0.48, "mean_states_per_eV_per_atom_in_ranges_from_the_fermi_level": {"−1.5 to 0 eV": 0.64, "−0.3 to 0 eV": 0.41, "0 to 0.3 eV": 0.45, "0 to 1.5 eV": 0.39}, "shares_at_the_fermi_level_percent": {"Rh 4d": 32, "Cu 3d": 19, "Sr 4d": 9, "the rest": 40}, "states_at_the_fermi_level_per_eV_per_atom_of_its_element": {"Sr 4d": 0.42, "Rh 4d": 1.44, "Cu 3d": 0.12}}, "structure": {"cell": {"a": 8.637, "c": 12.527}, "sites": [["Sr", "6c", 0, 0, 0.3425], ["Rh", "6c", 0, 0, 0.1006], ["Cu", "9d", 0.5, 0, 0.5], ["Cu", "18f", 0.2871, 0, 0], ["Cu", "18h", 0.1639, 0.8361, 0.1785]], "relaxed_in": "r²SCAN", "starting_structure": "a calculated one from the Alexandria database"}, "ground_state": {"method": "r²SCAN", "program": "our DFT code", "energy_above_hull_meV_per_atom": 54, "magnetic_order": "none"}, "notes_on_the_results": {"notes": ["Within 1.5 eV of the Fermi level the density of states, per eV and atom and averaged over about 0.1 eV, is highest (0.99) at −1.25 eV. Within 1.5 eV of the Fermi level it is lowest (0.29) at +0.55 eV.", "The rest of the states lies in shells that aren't named, such as most elements' outer s, or in no orbital, as between the atoms. At the Fermi level it is so large that the named shells are a poor description. Most metals' empty p shells aren't projected on, so their neighbours' counts and shares take in part of that weight."]}, "run_times": {"this_property": ["Our DFT code, r²SCAN single point with density of states, 2 runs (19 atoms, 6×6×6 k-mesh, 10×10×10 k-mesh for the density of states): 32 s to 1.9 min each on 16 vCPUs.", "Of these, the runs added for the analysis of the shells (methods run: r²SCAN) used 30 vCPU-minutes.", "Of these, the runs added for the analysis of the Fermi level (methods run: r²SCAN) used 8.5 vCPU-minutes.", "A calculation may also rest on runs that weren't added for it."]}}